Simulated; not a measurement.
{"formula": "TaAs", "space_group": "P-6m2", "property": "relaxed structure and formation energy", "method": {"name": "r²SCAN", "program": "dft", "known_error": "On compounds other than oxides and halides in our tests, it missed measured formation enthalpies by 0.06 eV per atom and volumes by 1.6% on average. Its competing phases and elements may have used any of our builds. Put on one zero, their energies agreed within 0.13 meV per atom in nine of ten, but about one magnetic run in fifty ended in another state."}, "notes": ["A learned potential took the relaxation's first steps, and DFT finished it. No distortion of lower symmetry was looked for, except any that an order of spins or orbitals brings, so the crystal may be unstable against one.", "The values with spin–orbit coupling rest on a further run, with no atom moved. All the others leave it out.", "The hull is built from a list of measured and predicted phases of these elements, in the same method. Most of those were relaxed by a learned potential and then loosely by DFT, which in a few left the potential's cell as it was.", "In our tests the cohesive energies of 22 transition metals missed by 0.4 eV per atom on average, and a compound carries its elements' errors in proportion.", "The states at the Fermi level are averaged over about 0.1 eV.", "The formation energy is relative to bcc Ta and black As (not its usual form)."], "values": {"formation_energy_eV_per_atom": -0.635, "energy_above_hull_meV_per_atom": 0, "cohesive_energy_eV_per_atom": 6.05, "band_gap_eV": 0.0, "states_at_fermi_level_per_eV_per_atom": 0.14, "unenhanced_sommerfeld_coefficient_mJ_per_K2_per_mol_of_atoms": 0.33, "density_g_per_cm3": 12.24, "volume_Å3_per_atom": 17.35, "magnetic_order": "none", "formation_energy_with_spin_orbit_eV_per_atom": -0.636, "band_gap_with_spin_orbit_eV": 0.0, "states_at_fermi_level_with_spin_orbit_per_eV_per_atom": 0.12, "dimensions_of_bonding": 3, "is_polar": false, "nearest_neighbours_Å": {"Ta–As": 2.62}, "neighbours": {"Ta": "6 As at 2.62 Å and 8 Ta (6 at 3.41 and 2 at 3.45 Å) [TaAs₆ trigonal prism]", "As": "6 Ta at 2.62 Å"}, "lowest_mixture_of_other_formulas": [{"formula": "Ta5As4", "space_group": "I4/m", "share_of_atoms": 0.75, "formation_energy_eV_per_atom": -0.597, "structure_is_from": "the Materials Project"}, {"formula": "TaAs2", "space_group": "C2/m", "share_of_atoms": 0.25, "formation_energy_eV_per_atom": -0.537, "structure_is_from": "the Materials Project"}], "energy_above_that_mixture_meV_per_atom": -53}, "structure": {"cell": {"a": 3.408, "c": 3.451}, "sites": [["Ta", "1a", 0, 0, 0], ["As", "1d", "1/3", "2/3", 0.5]], "relaxed_in": "r²SCAN", "before_relaxation": {"source": "a calculated one from the Open Quantum Materials Database", "space_group": "P-6m2", "cell": {"a": 3.41, "c": 3.49}, "sites": [["Ta", "1a", 0, 0, 0], ["As", "1d", "1/3", "2/3", 0.5]]}}, "notes_on_the_results": {"notes": ["Through its 6 As, Ta shares faces with 2 Ta, edges with 6 Ta, and corners with 12 Ta (Ta–As–Ta 136°).", "Another structure of this formula, one from the Materials Project in space group I4_1md, lies 1 meV per atom below the crystal, which counts as a tie, and has nearly the same volume.", "The relaxed crystal is itself among the listed phases, one built by analogy with a form of TaP.", "No lower state came from starting with parallel spins.", "It has no gap, as the valence and conduction bands overlap, by at least 0.62 eV.", "With spin–orbit coupling it has no gap, as the valence and conduction bands overlap by at least 0.25 eV. Without it there is none, as they overlap by at least 0.62 eV. The two overlaps come from different k-points, so a change in them needn't all be the coupling's."]}, "run_times": {"relaxation_and_ground_state": ["The learned potential PET-MAD, first guess at the structure, which DFT may not use (2 atoms): 10 s on 4 vCPUs (Intel Xeon).", "r²SCAN single point, 4 runs (2 atoms): from 4 s (7×7×7 k-mesh, spin-polarised) to 7 s (12×12×12 k-mesh, spin-polarised, light settings) on 4 vCPUs (AMD EPYC), summing to 20 s.", "r²SCAN relaxation, 2 runs (2 atoms): 15 s (6,897 k-points, 3 steps) and 20 s (3,150 k-points, 5 steps) on 4 vCPUs (AMD EPYC).", "r²SCAN single point with band energies, 4 runs (2 atoms, 12×12×12 k-mesh): from 4 s (bands at 15 k-points) to 10 s (bands at 1,380 k-points) on 4 vCPUs (AMD EPYC), summing to 25 s.", "r²SCAN single point with density of states (2 atoms, 17×17×17 k-mesh): 13 s on 4 vCPUs (AMD EPYC).", "r²SCAN+SOC single point with density of states (2 atoms, 17×17×17 k-mesh): 14 s on 16 vCPUs (AMD EPYC).", "r²SCAN+SOC single point with band energies (2 atoms, 17×17×17 k-mesh, bands at 10 k-points): 20 s on 4 vCPUs (AMD EPYC).", "Together these used 12 vCPU-minutes."]}}